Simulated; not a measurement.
{"formula": "Sr3Pt8Ga", "space_group": "R3m", "property": "relaxed structure and formation energy", "method": {"name": "r²SCAN", "program": "our DFT code", "known_error": "On alloys and other crystals with few anions or none in our tests, it missed measured formation enthalpies by 0.05 eV per atom and volumes by 1.5% on average. Its competing phases and elements may have used any of our builds. Put on one zero, their energies agreed within 0.13 meV per atom in nine of ten, but about one magnetic run in fifty ended in another state."}, "notes": ["A learned potential took the relaxation's first steps, and DFT finished it. No distortion of lower symmetry was looked for, except any that an order of spins or orbitals brings, so the crystal may be unstable against one.", "The values with spin–orbit coupling rest on a further run, with no atom moved. All the others leave it out. In our tests on six compounds, our DFT code and VASP differed by 0.01 eV per atom on average in the coupling's effect on the formation energy.", "The hull is built from a list of measured and predicted phases of these elements, in the same method. Most of those were relaxed by a learned potential and then loosely by DFT, which in a few left the potential's cell as it was.", "In our tests the cohesive energies of 22 transition metals missed by 0.4 eV per atom on average, and a compound carries its elements' errors in proportion.", "The states at the Fermi level are averaged over about 0.1 eV.", "A label such as Sr1 counts that element's sites, in the structure's order.", "The formation energy is relative to fcc Sr (ferromagnetic in r²SCAN, unlike the real metal; the moments lower that metal by about 8 meV per Sr atom), fcc Pt and α-Ga.", "Our list of phases has no other structure of this formula, so none was compared."], "structure": {"cell": {"a": 5.503, "c": 26.682}, "sites": [["Sr", "3a", 0, 0, 0], ["Sr", "3a", 0, 0, 0.1298], ["Sr", "3a", 0, 0, 0.5154], ["Pt", "3a", 0, 0, 0.3152], ["Pt", "3a", 0, 0, 0.8169], ["Pt", "9b", 0.1664, 0.8336, 0.9006], ["Pt", "9b", 0.1664, 0.8336, 0.3995], ["Ga", "3a", 0, 0, 0.6533]], "relaxed_in": "r²SCAN", "before_relaxation": {"source": "a calculated one from the Alexandria database", "space_group": "R3m", "cell": {"a": 5.556, "c": 26.747}, "sites": [["Sr", "3a", 0, 0, 0], ["Sr", "3a", 0, 0, 0.1291], ["Sr", "3a", 0, 0, 0.5141], ["Pt", "3a", 0, 0, 0.3149], ["Pt", "3a", 0, 0, 0.8162], ["Pt", "9b", 0.1664, 0.8336, 0.9003], ["Pt", "9b", 0.167, 0.833, 0.3984], ["Ga", "3a", 0, 0, 0.6483]]}}, "values": {"formation_energy_eV_per_atom": -0.795, "energy_above_hull_meV_per_atom": 70, "cohesive_energy_eV_per_atom": 5.27, "band_gap_eV": 0.0, "states_at_fermi_level_per_eV_per_atom": 0.36, "unenhanced_sommerfeld_coefficient_mJ_per_K2_per_mol_of_atoms": 0.84, "density_g_per_cm3": 13.48, "volume_Å3_per_atom": 19.44, "magnetic_order": "none", "formation_energy_with_spin_orbit_eV_per_atom": -0.756, "band_gap_with_spin_orbit_eV": 0.0, "states_at_fermi_level_with_spin_orbit_per_eV_per_atom": 0.38, "dimensions_of_bonding": 3, "is_polar": true, "nearest_neighbours_Å": {"Pt–Ga": 2.65, "Pt–Pt": 2.69, "Sr–Pt": 3.08}, "neighbours": {"Sr1": "12 Pt (3 at 3.09, 3 at 3.21 and 6 at 3.27 Å), 3 Ga at 3.20 Å and 1 Sr at 3.46 Å", "Sr2": "12 Pt (3 at 3.20, 3 at 3.22 and 6 at 3.23 Å) and 4 Sr (1 at 3.46 and 3 at 3.47 Å)", "Sr3": "12 Pt (6 at 3.08, 3 at 3.29 and 3 at 3.48 Å), 3 Sr at 3.47 Å and 1 Ga at 3.68 Å", "Pt1": "6 Pt (3 at 2.69 and 3 at 2.75 Å), 3 Ga at 3.18 Å and 3 Sr at 3.21 Å", "Pt2": "6 Pt (3 at 2.74 and 3 at 2.75 Å) and 6 Sr (3 at 3.22 and 3 at 3.29 Å) [icosahedron]", "Pt3": "6 Pt at 2.69 to 2.76 Å and 4 Sr (2 at 3.08, 1 at 3.09 and 1 at 3.20 Å)", "Pt4": "1 Ga at 2.65 Å, 6 Pt (4 at 2.75 and 2 at 2.76 Å) and 5 Sr (2 at 3.23, 2 at 3.27 and 1 at 3.48 Å) [icosahedron]", "Ga": "6 Pt (3 at 2.65 and 3 at 3.18 Å) and 4 Sr (3 at 3.20 and 1 at 3.68 Å) [6 more Pt at 3.58 Å]"}, "lowest_mixture_of_other_formulas": [{"formula": "SrPt3", "space_group": "R-3m", "share_of_atoms": 0.5, "formation_energy_eV_per_atom": -0.782, "structure_is_from": "OQMD"}, {"formula": "SrPt2", "space_group": "Fd-3m", "share_of_atoms": 0.25, "formation_energy_eV_per_atom": -0.946, "structure_is_from": "the Materials Project"}, {"formula": "SrPt3Ga2", "space_group": "P6/mmm", "share_of_atoms": 0.25, "formation_energy_eV_per_atom": -0.947, "structure_is_by_analogy": true}], "energy_above_that_mixture_meV_per_atom": 70}, "notes_on_the_results": {"notes": ["No lower state came from starting with parallel spins."]}, "run_times": {"relaxation_and_ground_state": ["The learned potential PET-MAD, first guess at the structure, which DFT may not use (12 atoms): 14 s on 4 vCPUs (AMD EPYC).", "Our DFT code, r²SCAN single point, 5 runs (12 atoms): from 21 s (49 k-points, spin-polarised) to 55 s (500 k-points) on 4 vCPUs (Intel Xeon), summing to 3.3 min.", "Our DFT code, r²SCAN relaxation (12 atoms, 196 k-points, 5 steps): 19 s on 16 vCPUs (Intel Xeon).", "Our DFT code, r²SCAN single point with band energies (12 atoms, 196 k-points, bands at 98 k-points): 20 s on 16 vCPUs (Intel Xeon).", "Our DFT code, r²SCAN single point with density of states (12 atoms, 108 k-points, 864-point k-mesh for the density of states): 31 s on 16 vCPUs (Intel Xeon).", "Our DFT code, r²SCAN+SOC single point with density of states (12 atoms, 108 k-points, 864-point k-mesh for the density of states): 71 s on 16 vCPUs (Intel Xeon).", "Together these used 52 vCPU-minutes."]}}